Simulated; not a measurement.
{"series": "Al(N(CH3)2)(MeCp)* → Al(N(CH3)2)* + (MeCp)* (MeCp is methylcyclopentadienyl, C6H7), on the clean faces of conductors", "what_changes": "the face", "about": "These values are gathered from the members' own records, and the series may have further members that aren't given here. A pair of members is compared in the methods that have both. The methods disagree on it if two put it in opposite orders, each by more than any stated margin, and it's otherwise too close to tell if one is within that margin. Signs are counted likewise. A percentage is null where the mean size is within the margin. Agreement between methods doesn't show that they're right.", "quantities": [{"quantity": "the reaction's energy, in eV", "methods_and_checks": ["Plane-wave PAW DFT. rev-vdW-DF2 made the structures and vibrations, from starts that learned potentials proposed, and r²SCAN+rVV10, optB88-vdW and RPBE are single points on those structures. optB88-vdW is close kin to rev-vdW-DF2, so their agreement shows little, and RPBE has no dispersion, so it binds large fragments too weakly. A star marks what is adsorbed. Each fragment is alone in its cell on a clean face, where a film that grows is crowded and rough. Energies are electronic, with no zero-point energy unless they say so. Against 9 binding energies of H, O and small molecules on Ru, Rh and Ir, derived from measurements, the mean absolute error was 0.33 eV (29% of the mean size) in rev-vdW-DF2, 0.49 (43%) in r²SCAN+rVV10, 0.33 (29%) in optB88-vdW and 0.29 (25%) in RPBE. In rev-vdW-DF2, all of them were too strong. RPBE's error is mostly that of NH₃ and two alkanes, which it binds too weakly or not at all. In rev-vdW-DF2, 7 differences between them of over 0.2 eV (0.61 on average) were 25% off, and 100% had the right sign. So rev-vdW-DF2 missed our pass mark (0.2 eV and 25%, with differences under 50% off and 85% right in sign). Trends between faces are barely tested. No measured case had a halogen, a precursor or a large ligand, or was on Mo or a compound. In all 26 whole reactions that were checked against tabulated enthalpies (of metal halides, carbonyls and RuO₄), all four methods put the way from the gaseous precursor to the film too far uphill, by a mean 1.6 to 1.9 eV a molecule (47% to 57% of the mean size). Their spread doesn't show this error, and how it's shared among the steps is unknown."], "members": [{"member": "Al₃Sc(111)", "rev-vdW-DF2": -0.25, "r²SCAN+rVV10": -0.25, "optB88-vdW": -0.2, "RPBE": -0.54}, {"member": "D0₂₃-ZrAl₃(110)", "rev-vdW-DF2": 0.45, "r²SCAN+rVV10": 0.46, "optB88-vdW": 0.45, "RPBE": 0.3}], "agreement": {"margin": 0.05, "all methods but RPBE": {"on_each_member's_sign": {"agree": 2, "disagree": 0}, "on_each_pair's_order": {"agree": 1, "disagree": 0}}, "all methods": {"on_each_member's_sign": {"agree": 2, "disagree": 0}, "on_each_pair's_order": {"agree": 1, "disagree": 0}}, "r²SCAN+rVV10 against rev-vdW-DF2": {"on_each_member's_sign": {"agree": 2, "disagree": 0}, "on_each_pair's_order": {"agree": 1, "disagree": 0}, "mean_difference": 0.005, "mean_absolute_difference_as_percent_of_the_mean_size": 1.4, "mean_absolute_difference_in_changes_between_members_as_percent_of_their_mean_size": 1.4}, "optB88-vdW against rev-vdW-DF2": {"on_each_member's_sign": {"agree": 2, "disagree": 0}, "on_each_pair's_order": {"agree": 1, "disagree": 0}, "mean_difference": 0.025, "mean_absolute_difference_as_percent_of_the_mean_size": 7.1, "mean_absolute_difference_in_changes_between_members_as_percent_of_their_mean_size": 7.1}, "RPBE against rev-vdW-DF2": {"on_each_member's_sign": {"agree": 2, "disagree": 0}, "on_each_pair's_order": {"agree": 1, "disagree": 0}, "mean_difference": -0.22, "mean_absolute_difference_as_percent_of_the_mean_size": 62.9, "mean_absolute_difference_in_changes_between_members_as_percent_of_their_mean_size": 20.0}}}, {"quantity": "the barrier, as the rise from the reactants to the highest of them, the top and the products, in eV", "methods_and_checks": ["Plane-wave PAW DFT. rev-vdW-DF2 made the structures and vibrations, from starts that learned potentials proposed, and r²SCAN+rVV10, optB88-vdW and RPBE are single points on those structures. optB88-vdW is close kin to rev-vdW-DF2, so their agreement shows little, and RPBE has no dispersion, so it binds large fragments too weakly. A star marks what is adsorbed. Each fragment is alone in its cell on a clean face, where a film that grows is crowded and rough. Energies are electronic, with no zero-point energy unless they say so. Against 15 barriers of small molecules on Ru, Rh, Ir and NiAl, derived from measurements (three are those of functionals that match molecular beams, one of them RPBE), the mean absolute error was 0.41 eV (46% of the mean size) in rev-vdW-DF2, 0.50 (55%) in r²SCAN+rVV10, 0.35 (39%) in optB88-vdW and 0.16 (18%) in RPBE. On average rev-vdW-DF2 put the 7 from the gas 0.56 eV (77%) too low, the 5 splittings on the surface 0.29 eV (31%) too low and the 3 recombinations 0.28 eV (22%) too high. In rev-vdW-DF2, 29 differences between them of over 0.2 eV (0.87 on average) were 58% off, and 86% had the right sign. So rev-vdW-DF2 missed our pass mark (0.2 eV and 25%, with differences under 50% off and 85% right in sign). RPBE met it. Trends between faces are barely tested. No measured case had a halogen, a precursor or a large ligand, or was on Mo or a silicide. In all 26 whole reactions that were checked against tabulated enthalpies (of metal halides, carbonyls and RuO₄), all four methods put the way from the gaseous precursor to the film too far uphill, by a mean 1.6 to 1.9 eV a molecule (47% to 57% of the mean size). Their spread doesn't show this error, and how it's shared among the steps is unknown."], "members": [{"member": "Al₃Sc(111)", "note": "The top moves an atom of the slab by 0.89 Å, so it doesn't simply lie on the face as that was cut.", "rev-vdW-DF2": 0.32, "r²SCAN+rVV10": 0.36, "optB88-vdW": 0.3, "RPBE": 0.33}, {"member": "D0₂₃-ZrAl₃(110)", "rev-vdW-DF2": 0.61, "r²SCAN+rVV10": 0.7, "optB88-vdW": 0.61, "RPBE": 0.57}], "agreement": {"margin": 0.05, "all methods but RPBE": {"on_each_member's_sign": {"agree": 2, "disagree": 0}, "on_each_pair's_order": {"agree": 1, "disagree": 0}}, "all methods": {"on_each_member's_sign": {"agree": 2, "disagree": 0}, "on_each_pair's_order": {"agree": 1, "disagree": 0}}, "r²SCAN+rVV10 against rev-vdW-DF2": {"on_each_member's_sign": {"agree": 2, "disagree": 0}, "on_each_pair's_order": {"agree": 1, "disagree": 0}, "mean_difference": 0.065, "mean_absolute_difference_as_percent_of_the_mean_size": 14.0, "mean_absolute_difference_in_changes_between_members_as_percent_of_their_mean_size": 17.2}, "optB88-vdW against rev-vdW-DF2": {"on_each_member's_sign": {"agree": 2, "disagree": 0}, "on_each_pair's_order": {"agree": 1, "disagree": 0}, "mean_difference": -0.01, "mean_absolute_difference_as_percent_of_the_mean_size": 2.2, "mean_absolute_difference_in_changes_between_members_as_percent_of_their_mean_size": 6.9}, "RPBE against rev-vdW-DF2": {"on_each_member's_sign": {"agree": 2, "disagree": 0}, "on_each_pair's_order": {"agree": 1, "disagree": 0}, "mean_difference": -0.015, "mean_absolute_difference_as_percent_of_the_mean_size": 5.4, "mean_absolute_difference_in_changes_between_members_as_percent_of_their_mean_size": 17.2}}}]}